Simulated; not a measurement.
{"material": "ZrIr₂ on diamond(110)", "family": "contacts to diamond", "design": {"semiconductor": "diamond", "face": "(110)", "contact": "ZrIr2", "termination": null}, "name": "ZrIr₂ on diamond(110)", "semiconductor": "diamond", "semiconductor_face": "(110)", "contact": "ZrIr2", "contact_structure": "relaxed from COD 1522490", "contact_space_group": "Fd-3m", "spin": "none, so any magnetic order is left out", "terminating_element": null, "segregated_element": null, "method": "Periodic cells of alternating semiconductor and contact, each with two interfaces and its own orientation of the contact, which takes the strain. The learned potential PET-MAD chose each cell's endings and arrangement. Our DFT code then relaxed all but the semiconductor's middle in r²SCAN (PAW, 480 eV). A barrier joins r²SCAN's Fermi level to the bulk's HSE06 band edges through the electrostatic potential in that middle, with spin–orbit coupling in the valence edge. It and the interface energy are means of the cell's two interfaces. The interface energy is against the bulk semiconductor and the strained contact, whose strain energy is the learned potential's, at the chemical potentials given, which are in the middle of any range that is left free, and against the pure element for any added atoms. That with no reservoir has each cell at the potentials that favour it least, of those that the two crystals allow. A relaxation has settled once its forces are under 0.12 eV/Å and the next step promises under 0.03 eV, or once they are under 0.35 eV/Å and two steps have gained under 0.03 eV.", "check_against_measurements": {"summary": "This method failed its comparison with measurements on such contacts. Against published hole barriers of 38 contacts on bare or terminated diamond, it was 0.62 eV off (root mean square), and 0.31 eV too high on average. The difference between two contacts or terminations was 0.66 eV off, which ties with the 0.67 eV of predicting none. Compounds and interface energies are unchecked. That comparison came before terminated faces were made to keep their order, and a rerun of most of those cases was no better. The calculated gap is 5.30 eV, against a measured 5.47 (as quoted by Baumann and Nemanich, Journal of Applied Physics 83, 2072, 1998). So these values are this method's, and aren't known to be a real contact's.", "properties": {}}, "notes": ["every interface is clean and at 0 K; the search lets the outer 3 to 4 Å of each crystal mix, which for a reactive metal can take up most or all of the contact, as that may be only 11 Å thick", "the search is short and can miss the lowest arrangement, and the barriers have no image lowering or band bending", "the k-mesh is shifted to leave out the zone's centre, so states at a band's very edge aren't sampled; a negative barrier means that the Fermi level lies in the band, and its size is rough", "VASP supplied the band edges' small steps from the k-mesh to the true extrema, and the spin–orbit shift"], "electron_barrier_eV": 4.18, "hole_barrier_eV": 1.11, "hse06_band_gap_eV": 5.3, "interface_energy_J_per_m2": 4.36, "interface_energy_with_no_reservoir_J_per_m2": 4.61, "values_are": "means over the cells", "cells_without_a_result": 0, "barrier_standard_error_eV": 0.08, "barrier_standard_error_is": "from the 0.14 eV by which such a contact's cells usually scatter", "chemical_potentials_against_the_elements_eV": {"C": 0.0, "Zr": -1.12, "Ir": -0.56}, "cells": [{"contact_face": "(110)", "contact_strains_percent": [-3.6, -3.6], "area_angstrom2": 35.9, "formula": "C96Ir18Zr10", "electron_barrier_eV": 4.26, "hole_barrier_eV": 1.04, "interface_energy_J_per_m2": 4.24, "k_mesh": [6, 4, 1], "largest_force_eV_per_angstrom": 0.24, "relaxation_settled": true, "thickest_mixed_layer_angstrom": 0.0, "contact_atoms": 28, "contact_atoms_over_3.6_angstrom_from_the_semiconductors": 16, "structure_from_the_learned_potential": {"lattice_angstrom": [[5.035, 0.0, 0.0], [0.0, 7.121, 0.0], [-2.506, 1.374, 28.446]], "species": ["Zr", "Zr", "Ir", "Ir", "Ir", "Zr", "Ir", "Zr", "Ir", "C", "C", "C", "C", "C", "C", "C", "C", "C", "C", "C", "C", "C", "C", "C", "C", "C", "C", "C", "C", "C", "C", "C", "C", "C", "C", "C", "C", "C", "C", "C", "C", "C", "C", "C", "C", "C", "C", "C", "C", "C", "C", "C", "C", "C", "C", "C", "C", "C", "C", "C", "C", "C", "C", "C", "C", "C", "C", "C", "C", "C", "C", "C", "C", "C", "C", "C", "C", "C", "C", "C", "C", "C", "C", "C", "C", "C", "C", "C", "C", "C", "C", "C", "C", "C", "C", "C", "C", "C", "C", "C", "C", "C", "C", "C", "C", "Ir", "Zr", "Ir", "Zr", "Ir", "Ir", "Ir", "Zr", "Zr", "Ir", "Ir", "Ir", "Ir", "Zr", "Zr", "Ir", "Ir", "Ir", "Ir"], "cartesian_positions_angstrom": [[3.769, 6.864, -11.571], [1.28, 1.61, -11.458], [-0.006, 4.211, -11.137], [1.424, 6.181, -10.282], [3.631, 2.24, -10.176], [3.574, 5.218, -8.973], [4.873, 0.404, -8.821], [1.144, 3.32, -8.758], [2.343, 0.754, -8.457], [1.252, 5.34, -6.979], [5.021, 6.201, -6.977], [5.03, 2.619, -6.947], [3.754, 1.803, -6.921], [2.498, 6.213, -6.921], [2.519, 2.666, -6.89], [1.301, 1.8, -6.868], [3.77, 5.381, -6.85], [1.254, 4.447, -5.693], [5.041, 3.554, -5.685], [5.037, 0.012, -5.688], [3.776, 0.877, -5.682], [3.779, 4.442, -5.665], [2.519, 3.587, -5.667], [1.256, 0.877, -5.646], [2.509, 0.006, -5.659], [0.0, 6.231, -4.416], [1.255, 5.34, -4.416], [2.515, 2.673, -4.404], [3.78, 1.777, -4.411], [0.004, 2.671, -4.404], [3.784, 5.335, -4.396], [1.256, 1.776, -4.393], [2.519, 6.226, -4.403], [0.0, 0.0, -3.147], [3.777, 4.451, -3.147], [0.0, 3.561, -3.147], [3.777, 0.89, -3.147], [2.518, 0.0, -3.147], [1.259, 4.451, -3.147], [2.518, 3.561, -3.147], [1.259, 0.89, -3.147], [1.259, 1.78, -1.888], [0.0, 6.231, -1.888], [1.259, 5.341, -1.888], [0.0, 2.67, -1.888], [3.777, 1.78, -1.888], [2.518, 6.231, -1.888], [3.777, 5.341, -1.888], [2.518, 2.67, -1.888], [2.518, 3.561, -0.629], [1.259, 0.89, -0.629], [2.518, 0.0, -0.629], [1.259, 4.451, -0.629], [0.0, 3.561, -0.629], [3.777, 0.89, -0.629], [0.0, 0.0, -0.629], [3.777, 4.451, -0.629], [3.777, 5.341, 0.629], [2.518, 2.67, 0.629], [3.777, 1.78, 0.629], [2.518, 6.231, 0.629], [1.259, 5.341, 0.629], [0.0, 2.67, 0.629], [1.259, 1.78, 0.629], [0.0, 6.231, 0.629], [0.0, 0.0, 1.888], [3.777, 4.451, 1.888], [0.0, 3.561, 1.888], [3.777, 0.89, 1.888], [2.518, 0.0, 1.888], [1.259, 4.451, 1.888], [2.518, 3.561, 1.888], [1.259, 0.89, 1.888], [1.259, 1.78, 3.147], [0.0, 6.231, 3.147], [1.259, 5.341, 3.147], [0.0, 2.67, 3.147], [3.777, 1.78, 3.147], [2.518, 6.231, 3.147], [3.777, 5.341, 3.147], [2.518, 2.67, 3.147], [3.782, 4.454, 4.396], [2.518, -0.009, 4.398], [2.518, 3.564, 4.401], [1.258, 0.887, 4.404], [3.775, 0.889, 4.405], [5.035, 7.117, 4.403], [1.253, 4.448, 4.415], [5.034, 3.555, 4.408], [2.509, 2.669, 5.647], [1.262, 1.802, 5.649], [2.52, 6.204, 5.659], [3.776, 5.346, 5.668], [3.768, 1.794, 5.678], [5.037, 2.66, 5.685], [0.0, 6.236, 5.682], [1.252, 5.352, 5.692], [3.77, 4.406, 6.85], [1.312, 0.863, 6.857], [2.529, 7.115, 6.885], [2.502, 3.574, 6.911], [3.758, 0.861, 6.914], [0.001, 0.05, 6.939], [5.027, 3.596, 6.974], [1.261, 4.454, 6.977], [2.356, 1.912, 8.445], [1.154, 6.469, 8.751], [4.886, 2.264, 8.81], [3.582, 4.566, 8.972], [3.648, 0.427, 10.174], [1.439, 3.592, 10.282], [0.005, 5.569, 11.126], [1.291, 1.048, 11.465], [3.782, 2.916, 11.575], [2.524, 5.598, 11.697], [1.014, 3.887, 12.937], [4.056, 0.218, 12.847], [2.48, 1.989, 13.891], [3.76, 4.662, 14.249], [1.243, 6.493, 14.201], [-0.036, 2.044, 14.549], [3.531, 0.151, 15.509], [1.538, 3.809, 15.602], [0.004, 5.556, 16.738]]}, "structure_relaxed_in_r2scan": {"lattice_angstrom": [[5.035, 0.0, 0.0], [0.0, 7.121, 0.0], [-2.522, 1.611, 28.483]], "species": ["Zr", "Zr", "Ir", "Ir", "Ir", "Zr", "Ir", "Zr", "Ir", "C", "C", "C", "C", "C", "C", "C", "C", "C", "C", "C", "C", "C", "C", "C", "C", "C", "C", "C", "C", "C", "C", "C", "C", "C", "C", "C", "C", "C", "C", "C", "C", "C", "C", "C", "C", "C", "C", "C", "C", "C", "C", "C", "C", "C", "C", "C", "C", "C", "C", "C", "C", "C", "C", "C", "C", "C", "C", "C", "C", "C", "C", "C", "C", "C", "C", "C", "C", "C", "C", "C", "C", "C", "C", "C", "C", "C", "C", "C", "C", "C", "C", "C", "C", "C", "C", "C", "C", "C", "C", "C", "C", "C", "C", "C", "C", "Ir", "Zr", "Ir", "Zr", "Ir", "Ir", "Ir", "Zr", "Zr", "Ir", "Ir", "Ir", "Ir", "Zr", "Zr", "Ir", "Ir", "Ir", "Ir"], "cartesian_positions_angstrom": [[3.766, 6.717, -11.555], [1.246, 1.468, -11.563], [-0.073, 4.109, -11.126], [1.402, 6.095, -10.293], [3.626, 2.063, -10.242], [3.581, 5.142, -8.904], [4.869, 0.322, -8.832], [1.159, 3.183, -8.834], [2.342, 0.666, -8.461], [1.255, 5.35, -6.936], [5.014, 6.191, -6.954], [5.022, 2.62, -6.951], [3.763, 1.795, -6.917], [2.482, 6.226, -6.895], [2.534, 2.666, -6.886], [1.318, 1.795, -6.888], [3.762, 5.385, -6.819], [1.255, 4.432, -5.697], [5.036, 3.544, -5.69], [5.034, 0.006, -5.688], [3.771, 0.872, -5.681], [3.774, 4.436, -5.66], [2.52, 3.575, -5.665], [1.256, 0.878, -5.653], [2.507, 0.002, -5.646], [0.001, 6.223, -4.411], [1.257, 5.336, -4.416], [2.518, 2.668, -4.403], [3.777, 1.778, -4.413], [-0.002, 2.666, -4.408], [3.781, 5.332, -4.4], [1.256, 1.782, -4.405], [2.518, 6.22, -4.397], [0.0, 0.0, -3.147], [3.777, 4.451, -3.147], [0.0, 3.561, -3.147], [3.777, 0.89, -3.147], [2.518, 0.0, -3.147], [1.259, 4.451, -3.147], [2.518, 3.561, -3.147], [1.259, 0.89, -3.147], [1.259, 1.78, -1.888], [0.0, 6.231, -1.888], [1.259, 5.341, -1.888], [0.0, 2.67, -1.888], [3.777, 1.78, -1.888], [2.518, 6.231, -1.888], [3.777, 5.341, -1.888], [2.518, 2.67, -1.888], [2.518, 3.561, -0.629], [1.259, 0.89, -0.629], [2.518, 0.0, -0.629], [1.259, 4.451, -0.629], [0.0, 3.561, -0.629], [3.777, 0.89, -0.629], [0.0, 0.0, -0.629], [3.777, 4.451, -0.629], [3.777, 5.341, 0.629], [2.518, 2.67, 0.629], [3.777, 1.78, 0.629], [2.518, 6.231, 0.629], [1.259, 5.341, 0.629], [0.0, 2.67, 0.629], [1.259, 1.78, 0.629], [0.0, 6.231, 0.629], [0.0, 0.0, 1.888], [3.777, 4.451, 1.888], [0.0, 3.561, 1.888], [3.777, 0.89, 1.888], [2.518, 0.0, 1.888], [1.259, 4.451, 1.888], [2.518, 3.561, 1.888], [1.259, 0.89, 1.888], [1.259, 1.78, 3.147], [0.0, 6.231, 3.147], [1.259, 5.341, 3.147], [0.0, 2.67, 3.147], [3.777, 1.78, 3.147], [2.518, 6.231, 3.147], [3.777, 5.341, 3.147], [2.518, 2.67, 3.147], [3.783, 4.452, 4.396], [2.518, -0.003, 4.406], [2.517, 3.568, 4.4], [1.257, 0.884, 4.401], [3.776, 0.887, 4.408], [5.034, 7.121, 4.41], [1.256, 4.453, 4.414], [5.038, 3.562, 4.415], [2.512, 2.663, 5.648], [1.261, 1.788, 5.649], [2.525, 6.21, 5.667], [3.777, 5.348, 5.659], [3.774, 1.791, 5.677], [5.039, 2.657, 5.691], [0.004, 6.238, 5.688], [1.26, 5.351, 5.698], [3.765, 4.403, 6.823], [1.32, 0.873, 6.884], [2.535, 7.127, 6.883], [2.484, 3.562, 6.894], [3.768, 0.872, 6.916], [-0.009, 0.046, 6.944], [5.017, 3.596, 6.955], [1.258, 4.44, 6.945], [2.338, 1.984, 8.461], [1.151, 6.58, 8.823], [4.863, 2.32, 8.825], [3.571, 4.613, 8.911], [3.619, 0.572, 10.237], [1.393, 3.656, 10.299], [-0.071, 5.651, 11.121], [1.241, 1.164, 11.56], [3.762, 3.035, 11.555], [2.445, 5.724, 11.632], [1.045, 4.006, 12.939], [3.968, 0.276, 12.885], [2.496, 2.12, 13.949], [3.752, 4.778, 14.242], [1.234, 6.586, 14.239], [-0.021, 2.124, 14.533], [3.563, 0.24, 15.545], [1.453, 3.965, 15.599], [-0.077, 5.638, 16.848]]}}, {"contact_face": "(100)", "contact_strains_percent": [2.3, -3.6], "area_angstrom2": 53.8, "formula": "C168Ir24Zr14", "electron_barrier_eV": 4.15, "hole_barrier_eV": 1.15, "interface_energy_J_per_m2": 4.41, "k_mesh": [4, 4, 1], "largest_force_eV_per_angstrom": 0.254, "relaxation_settled": true, "thickest_mixed_layer_angstrom": 0.0, "contact_atoms": 38, "contact_atoms_over_3.6_angstrom_from_the_semiconductors": 22, "structure_from_the_learned_potential": {"lattice_angstrom": [[0.0, 7.121, 0.0], [-7.553, 0.0, 0.0], [2.546, -1.766, 29.884]], "species": ["Ir", "Ir", "Ir", "Ir", "Zr", "Zr", "Ir", "Ir", "Ir", "Ir", "Zr", "Zr", "C", "C", "C", "C", "C", "C", "C", "C", "C", "C", "C", "C", "C", "C", "C", "C", "C", "C", "C", "C", "C", "C", "C", "C", "C", "C", "C", "C", "C", "C", "C", "C", "C", "C", "C", "C", "C", "C", "C", "C", "C", "C", "C", "C", "C", "C", "C", "C", "C", "C", "C", "C", "C", "C", "C", "C", "C", "C", "C", "C", "C", "C", "C", "C", "C", "C", "C", "C", "C", "C", "C", "C", "C", "C", "C", "C", "C", "C", "C", "C", "C", "C", "C", "C", "C", "C", "C", "C", "C", "C", "C", "C", "C", "C", "C", "C", "C", "C", "C", "C", "C", "C", "C", "C", "C", "C", "C", "C", "C", "C", "C", "C", "C", "C", "C", "C", "C", "C", "C", "C", "C", "C", "C", "C", "C", "C", "C", "C", "C", "C", "C", "C", "C", "C", "C", "C", "C", "C", "C", "C", "C", "C", "C", "C", "C", "C", "C", "C", "C", "C", "C", "C", "C", "C", "C", "C", "C", "C", "C", "C", "C", "C", "C", "C", "C", "C", "C", "C", "Zr", "Zr", "Ir", "Ir", "Ir", "Ir", "Zr", "Zr", "Ir", "Ir", "Ir", "Ir", "Zr", "Zr", "Ir", "Ir", "Ir", "Ir", "Zr", "Zr", "Ir", "Ir", "Ir", "Ir", "Zr", "Zr"], "cartesian_positions_angstrom": [[-4.631, 5.028, -10.976], [-0.894, 1.403, -10.829], [-6.804, 6.408, -10.906], [-2.933, 2.927, -10.791], [-5.542, 2.193, -10.234], [-1.838, 5.754, -9.966], [-4.845, 6.813, -9.075], [-6.472, 4.659, -9.026], [-2.564, 0.898, -8.574], [-1.234, 3.546, -8.551], [-7.326, 0.571, -8.459], [-3.992, 3.896, -8.446], [-1.28, 5.329, -6.961], [-2.514, 6.266, -6.958], [-5.026, 6.224, -6.945], [-6.298, 5.366, -6.951], [-6.298, 1.841, -6.925], [-5.029, 2.615, -6.928], [-3.731, 1.822, -6.927], [-0.039, 2.633, -6.911], [-0.021, 6.142, -6.904], [-3.757, 5.441, -6.894], [-1.295, 1.774, -6.85], [-2.481, 2.685, -6.842], [-6.288, 4.431, -5.714], [-5.041, 0.032, -5.703], [-6.307, 0.896, -5.684], [-5.024, 3.561, -5.688], [-3.767, 0.9, -5.681], [-0.016, 3.579, -5.685], [-1.266, 4.467, -5.664], [-0.014, 7.106, -5.666], [-2.519, 7.129, -5.664], [-3.767, 4.471, -5.662], [-1.275, 0.86, -5.64], [-2.5, 3.604, -5.64], [-6.294, 5.334, -4.424], [-6.297, 1.784, -4.41], [-5.039, 6.231, -4.42], [-5.029, 2.671, -4.414], [-7.553, 2.677, -4.414], [-2.52, 6.233, -4.408], [-3.762, 1.792, -4.4], [-7.551, 6.227, -4.404], [-1.262, 5.351, -4.4], [-3.777, 5.348, -4.402], [-2.504, 2.682, -4.401], [-1.251, 1.779, -4.397], [0.0, 0.0, -3.147], [-1.259, 4.451, -3.147], [0.0, 3.561, -3.147], [-1.259, 0.89, -3.147], [-5.036, 0.0, -3.147], [-6.294, 4.451, -3.147], [-5.036, 3.561, -3.147], [-6.294, 0.89, -3.147], [-2.518, 0.0, -3.147], [-3.777, 4.451, -3.147], [-2.518, 3.561, -3.147], [-3.777, 0.89, -3.147], [-6.294, 1.78, -1.888], [0.0, 6.231, -1.888], [-6.294, 5.341, -1.888], [0.0, 2.67, -1.888], [-3.777, 1.78, -1.888], [-5.036, 6.231, -1.888], [-3.777, 5.341, -1.888], [-5.036, 2.67, -1.888], [-1.259, 1.78, -1.888], [-2.518, 6.231, -1.888], [-1.259, 5.341, -1.888], [-2.518, 2.67, -1.888], [-5.036, 3.561, -0.629], [-6.294, 0.89, -0.629], [-5.036, 0.0, -0.629], [-6.294, 4.451, -0.629], [-2.518, 3.561, -0.629], [-3.777, 0.89, -0.629], [-2.518, 0.0, -0.629], [-3.777, 4.451, -0.629], [0.0, 3.561, -0.629], [-1.259, 0.89, -0.629], [0.0, 0.0, -0.629], [-1.259, 4.451, -0.629], [-3.777, 5.341, 0.629], [-5.036, 2.67, 0.629], [-3.777, 1.78, 0.629], [-5.036, 6.231, 0.629], [-1.259, 5.341, 0.629], [-2.518, 2.67, 0.629], [-1.259, 1.78, 0.629], [-2.518, 6.231, 0.629], [-6.294, 5.341, 0.629], [-7.553, 2.67, 0.629], [-6.294, 1.78, 0.629], [-7.553, 6.231, 0.629], [-2.518, 0.0, 1.888], [-3.777, 4.451, 1.888], [-2.518, 3.561, 1.888], [-3.777, 0.89, 1.888], [0.0, 0.0, 1.888], [-1.259, 4.451, 1.888], [0.0, 3.561, 1.888], [-1.259, 0.89, 1.888], [-5.036, 0.0, 1.888], [-6.294, 4.451, 1.888], [-5.036, 3.561, 1.888], [-6.294, 0.89, 1.888], [-1.259, 1.78, 3.147], [-2.518, 6.231, 3.147], [-1.259, 5.341, 3.147], [-2.518, 2.67, 3.147], [-6.294, 1.78, 3.147], [-7.553, 6.231, 3.147], [-6.294, 5.341, 3.147], [-7.553, 2.67, 3.147], [-3.777, 1.78, 3.147], [-5.036, 6.231, 3.147], [-3.777, 5.341, 3.147], [-5.036, 2.67, 3.147], [-7.555, 0.0, 4.401], [-1.261, 0.89, 4.403], [-2.513, -0.005, 4.409], [-1.264, 4.439, 4.397], [-0.001, 3.556, 4.406], [-3.782, 4.451, 4.406], [-5.037, 3.559, 4.406], [-3.769, 0.886, 4.404], [-6.293, 0.886, 4.398], [-2.527, 3.558, 4.413], [-6.297, 4.447, 4.4], [-5.031, -0.0, 4.407], [-6.295, 1.77, 5.656], [-1.261, 1.778, 5.665], [-0.01, 6.228, 5.654], [-7.553, 2.666, 5.663], [-6.303, 5.333, 5.661], [-1.264, 5.327, 5.652], [-3.776, 5.334, 5.676], [-5.034, 2.662, 5.656], [-5.04, 6.223, 5.669], [-2.516, 6.221, 5.663], [-3.776, 1.773, 5.664], [-2.522, 2.67, 5.679], [-6.301, 0.886, 6.91], [-0.01, -0.004, 6.903], [-7.555, 3.559, 6.916], [-5.041, 3.561, 6.908], [-1.253, 4.45, 6.917], [-1.262, 0.888, 6.923], [-6.301, 4.443, 6.922], [-5.039, 0.002, 6.922], [-2.52, -0.004, 6.92], [-3.781, 4.449, 6.947], [-2.515, 3.564, 6.946], [-3.783, 0.89, 6.929], [0.014, 6.202, 8.146], [-6.312, 1.822, 8.14], [-7.547, 2.678, 8.177], [-5.047, 2.689, 8.173], [-1.246, 5.33, 8.176], [-6.304, 5.345, 8.172], [-5.054, 6.226, 8.194], [-1.244, 1.793, 8.19], [-2.504, 6.238, 8.204], [-3.789, 1.782, 8.198], [-2.524, 2.648, 8.229], [-3.773, 5.376, 8.224], [-6.333, 0.907, 9.347], [-7.517, 7.114, 9.356], [-5.052, 3.664, 9.403], [-1.242, 4.363, 9.415], [-1.216, 0.856, 9.424], [-5.086, 0.04, 9.43], [-2.513, 0.067, 9.435], [-3.787, 0.829, 9.432], [-2.51, 3.579, 9.466], [-3.779, 4.44, 9.462], [-7.539, 3.546, 9.47], [-6.302, 4.483, 9.47], [-4.805, 2.122, 10.95], [-1.49, 5.91, 10.97], [-0.015, 1.765, 11.059], [-6.254, 6.237, 11.08], [-2.326, 2.888, 11.552], [-3.968, 5.038, 11.592], [-6.969, 3.976, 12.477], [-3.264, 0.421, 12.75], [-5.88, 1.161, 13.292], [-2.007, 4.64, 13.429], [-0.366, 6.753, 13.333], [-4.181, 3.258, 13.494], [-5.132, 5.765, 14.365], [-1.197, 2.18, 14.336], [-2.45, 6.696, 15.064], [-6.269, 3.128, 15.051], [-0.445, 5.068, 15.48], [-4.272, 1.449, 15.473], [-6.91, 0.484, 16.198], [-3.132, 4.033, 16.196], [-2.004, 1.459, 16.922], [-5.811, 5.061, 16.915], [-0.002, 3.135, 17.348], [-3.812, 6.693, 17.338], [-5.071, 2.188, 18.052], [-1.138, 5.771, 18.025]]}, "structure_relaxed_in_r2scan": {"lattice_angstrom": [[0.0, 7.121, 0.0], [-7.553, 0.0, 0.0], [2.591, -1.775, 29.781]], "species": ["Ir", "Ir", "Ir", "Ir", "Zr", "Zr", "Ir", "Ir", "Ir", "Ir", "Zr", "Zr", "C", "C", "C", "C", "C", "C", "C", "C", "C", "C", "C", "C", "C", "C", "C", "C", "C", "C", "C", "C", "C", "C", "C", "C", "C", "C", "C", "C", "C", "C", "C", "C", "C", "C", "C", "C", "C", "C", "C", "C", "C", "C", "C", "C", "C", "C", "C", "C", "C", "C", "C", "C", "C", "C", "C", "C", "C", "C", "C", "C", "C", "C", "C", "C", "C", "C", "C", "C", "C", "C", "C", "C", "C", "C", "C", "C", "C", "C", "C", "C", "C", "C", "C", "C", "C", "C", "C", "C", "C", "C", "C", "C", "C", "C", "C", "C", "C", "C", "C", "C", "C", "C", "C", "C", "C", "C", "C", "C", "C", "C", "C", "C", "C", "C", "C", "C", "C", "C", "C", "C", "C", "C", "C", "C", "C", "C", "C", "C", "C", "C", "C", "C", "C", "C", "C", "C", "C", "C", "C", "C", "C", "C", "C", "C", "C", "C", "C", "C", "C", "C", "C", "C", "C", "C", "C", "C", "C", "C", "C", "C", "C", "C", "C", "C", "C", "C", "C", "C", "Zr", "Zr", "Ir", "Ir", "Ir", "Ir", "Zr", "Zr", "Ir", "Ir", "Ir", "Ir", "Zr", "Zr", "Ir", "Ir", "Ir", "Ir", "Zr", "Zr", "Ir", "Ir", "Ir", "Ir", "Zr", "Zr"], "cartesian_positions_angstrom": [[-4.664, 5.001, -10.926], [-0.921, 1.402, -10.834], [-6.832, 6.417, -10.825], [-2.982, 2.913, -10.723], [-5.549, 2.206, -10.166], [-1.862, 5.749, -9.931], [-4.846, 6.792, -9.026], [-6.528, 4.627, -8.973], [-2.584, 0.875, -8.586], [-1.269, 3.571, -8.546], [-7.357, 0.58, -8.423], [-4.018, 3.9, -8.384], [-1.278, 5.32, -6.946], [-2.506, 6.26, -6.947], [-5.039, 6.214, -6.919], [-6.288, 5.354, -6.92], [-6.291, 1.841, -6.92], [-5.034, 2.594, -6.918], [-3.727, 1.808, -6.899], [-0.034, 2.636, -6.898], [-0.02, 6.138, -6.901], [-3.756, 5.448, -6.884], [-1.296, 1.774, -6.841], [-2.48, 2.677, -6.831], [-6.289, 4.416, -5.699], [-5.029, 0.032, -5.699], [-6.296, 0.885, -5.686], [-5.023, 3.557, -5.682], [-3.754, 0.886, -5.673], [-0.012, 3.569, -5.677], [-1.268, 4.453, -5.664], [-0.002, 7.103, -5.663], [-2.501, 7.124, -5.664], [-3.766, 4.466, -5.659], [-1.258, 0.858, -5.638], [-2.508, 3.593, -5.638], [-6.291, 5.334, -4.42], [-6.29, 1.78, -4.413], [-5.036, 6.233, -4.418], [-5.028, 2.665, -4.41], [-7.543, 2.672, -4.408], [-2.514, 6.23, -4.406], [-3.766, 1.782, -4.405], [-7.549, 6.222, -4.403], [-1.257, 5.343, -4.405], [-3.777, 5.35, -4.404], [-2.509, 2.671, -4.395], [-1.246, 1.782, -4.396], [0.0, 0.0, -3.147], [-1.259, 4.451, -3.147], [0.0, 3.561, -3.147], [-1.259, 0.89, -3.147], [-5.036, 0.0, -3.147], [-6.294, 4.451, -3.147], [-5.036, 3.561, -3.147], [-6.294, 0.89, -3.147], [-2.518, 0.0, -3.147], [-3.777, 4.451, -3.147], [-2.518, 3.561, -3.147], [-3.777, 0.89, -3.147], [-6.294, 1.78, -1.888], [0.0, 6.231, -1.888], [-6.294, 5.341, -1.888], [0.0, 2.67, -1.888], [-3.777, 1.78, -1.888], [-5.036, 6.231, -1.888], [-3.777, 5.341, -1.888], [-5.036, 2.67, -1.888], [-1.259, 1.78, -1.888], [-2.518, 6.231, -1.888], [-1.259, 5.341, -1.888], [-2.518, 2.67, -1.888], [-5.036, 3.561, -0.629], [-6.294, 0.89, -0.629], [-5.036, 0.0, -0.629], [-6.294, 4.451, -0.629], [-2.518, 3.561, -0.629], [-3.777, 0.89, -0.629], [-2.518, 0.0, -0.629], [-3.777, 4.451, -0.629], [0.0, 3.561, -0.629], [-1.259, 0.89, -0.629], [0.0, 0.0, -0.629], [-1.259, 4.451, -0.629], [-3.777, 5.341, 0.629], [-5.036, 2.67, 0.629], [-3.777, 1.78, 0.629], [-5.036, 6.231, 0.629], [-1.259, 5.341, 0.629], [-2.518, 2.67, 0.629], [-1.259, 1.78, 0.629], [-2.518, 6.231, 0.629], [-6.294, 5.341, 0.629], [-7.553, 2.67, 0.629], [-6.294, 1.78, 0.629], [-7.553, 6.231, 0.629], [-2.518, 0.0, 1.888], [-3.777, 4.451, 1.888], [-2.518, 3.561, 1.888], [-3.777, 0.89, 1.888], [0.0, 0.0, 1.888], [-1.259, 4.451, 1.888], [0.0, 3.561, 1.888], [-1.259, 0.89, 1.888], [-5.036, 0.0, 1.888], [-6.294, 4.451, 1.888], [-5.036, 3.561, 1.888], [-6.294, 0.89, 1.888], [-1.259, 1.78, 3.147], [-2.518, 6.231, 3.147], [-1.259, 5.341, 3.147], [-2.518, 2.67, 3.147], [-6.294, 1.78, 3.147], [-7.553, 6.231, 3.147], [-6.294, 5.341, 3.147], [-7.553, 2.67, 3.147], [-3.777, 1.78, 3.147], [-5.036, 6.231, 3.147], [-3.777, 5.341, 3.147], [-5.036, 2.67, 3.147], [-7.553, 0.0, 4.403], [-1.257, 0.89, 4.406], [-2.516, 0.002, 4.406], [-1.262, 4.449, 4.405], [-0.002, 3.562, 4.404], [-3.777, 4.45, 4.409], [-5.036, 3.563, 4.404], [-3.774, 0.89, 4.407], [-6.292, 0.89, 4.403], [-2.52, 3.561, 4.408], [-6.296, 4.451, 4.406], [-5.033, 0.002, 4.404], [-6.293, 1.784, 5.656], [-1.258, 1.783, 5.665], [-0.001, 6.23, 5.657], [-7.552, 2.671, 5.661], [-6.292, 5.346, 5.66], [-1.265, 5.343, 5.66], [-3.774, 5.348, 5.67], [-5.029, 2.67, 5.659], [-5.034, 6.234, 5.664], [-2.519, 6.238, 5.67], [-3.773, 1.778, 5.67], [-2.518, 2.667, 5.669], [-6.293, 0.893, 6.908], [-0.0, 0.0, 6.911], [-7.552, 3.566, 6.919], [-5.031, 3.57, 6.915], [-1.26, 4.446, 6.919], [-1.254, 0.893, 6.926], [-6.293, 4.452, 6.918], [-5.038, 0.0, 6.926], [-2.513, 0.006, 6.935], [-3.772, 4.455, 6.936], [-2.517, 3.559, 6.934], [-3.78, 0.886, 6.933], [0.007, 6.202, 8.157], [-6.299, 1.814, 8.152], [-7.541, 2.674, 8.177], [-5.041, 2.69, 8.176], [-1.251, 5.326, 8.181], [-6.306, 5.343, 8.179], [-5.051, 6.225, 8.196], [-1.244, 1.79, 8.197], [-2.51, 6.23, 8.206], [-3.784, 1.782, 8.202], [-2.518, 2.644, 8.213], [-3.775, 5.372, 8.217], [-6.328, 0.899, 9.348], [-7.512, 7.118, 9.359], [-5.054, 3.67, 9.403], [-1.236, 4.361, 9.419], [-1.221, 0.858, 9.418], [-5.08, 0.03, 9.419], [-2.518, 0.064, 9.441], [-3.776, 0.818, 9.438], [-2.52, 3.574, 9.441], [-3.769, 4.435, 9.439], [-7.535, 3.538, 9.462], [-6.305, 4.48, 9.462], [-4.79, 2.124, 10.904], [-1.452, 5.924, 10.943], [0.014, 1.793, 11.064], [-6.225, 6.217, 11.104], [-2.28, 2.85, 11.495], [-3.964, 5.014, 11.545], [-6.95, 3.971, 12.45], [-3.261, 0.432, 12.686], [-5.83, 1.139, 13.241], [-1.979, 4.643, 13.345], [-0.338, 6.75, 13.352], [-4.145, 3.225, 13.446], [-5.108, 5.761, 14.33], [-1.171, 2.199, 14.353], [-2.442, 6.642, 15.026], [-6.214, 3.109, 15.011], [-0.42, 5.021, 15.413], [-4.217, 1.42, 15.414], [-6.887, 0.484, 16.152], [-3.112, 4.029, 16.15], [-2.008, 1.424, 16.888], [-5.8, 5.02, 16.888], [-0.006, 3.107, 17.288], [-3.776, 6.639, 17.275], [-5.05, 2.198, 17.951], [-1.114, 5.759, 17.97]]}}, {"contact_face": "(100)", "contact_strains_percent": [2.3, -3.6], "area_angstrom2": 53.8, "formula": "C164Ir28Zr15", "electron_barrier_eV": 4.14, "hole_barrier_eV": 1.16, "interface_energy_J_per_m2": 4.43, "rough_electron_barriers_at_the_semiconductors_upper_and_lower_faces_from_the_field_in_its_middle_eV": [4.04, 4.23], "k_mesh": [6, 4, 1], "largest_force_eV_per_angstrom": 0.231, "relaxation_settled": true, "thickest_mixed_layer_angstrom": 0.1, "contact_atoms": 43, "contact_atoms_over_3.6_angstrom_from_the_semiconductors": 28, "structure_from_the_learned_potential": {"lattice_angstrom": [[5.035, 0.0, 0.0], [0.0, 10.682, 0.0], [1.55, 3.31, 31.174]], "species": ["Ir", "Ir", "Ir", "Ir", "Zr", "Ir", "Zr", "Ir", "Ir", "Zr", "Ir", "C", "C", "C", "C", "C", "C", "C", "C", "C", "C", "C", "C", "C", "C", "C", "C", "C", "C", "C", "C", "C", "C", "C", "C", "C", "C", "C", "C", "C", "C", "C", "C", "C", "C", "C", "C", "C", "C", "C", "C", "C", "C", "C", "C", "C", "C", "C", "C", "C", "C", "C", "C", "C", "C", "C", "C", "C", "C", "C", "C", "C", "C", "C", "C", "C", "C", "C", "C", "C", "C", "C", "C", "C", "C", "C", "C", "C", "C", "C", "C", "C", "C", "C", "C", "C", "C", "C", "C", "C", "C", "C", "C", "C", "C", "C", "C", "C", "C", "C", "C", "C", "C", "C", "C", "C", "C", "C", "C", "C", "C", "C", "C", "C", "C", "C", "C", "C", "C", "C", "C", "C", "C", "C", "C", "C", "C", "C", "C", "C", "C", "C", "C", "C", "C", "C", "C", "C", "C", "C", "C", "C", "C", "C", "C", "C", "C", "C", "C", "C", "C", "C", "C", "C", "C", "C", "C", "C", "C", "C", "C", "C", "C", "C", "Zr", "C", "Zr", "Ir", "Ir", "Ir", "Ir", "Zr", "Zr", "Ir", "Ir", "Ir", "Ir", "Zr", "Zr", "Ir", "Ir", "Ir", "Ir", "Zr", "Zr", "Ir", "Ir", "Ir", "Ir", "Zr", "Zr", "Ir", "Ir", "Ir", "Ir", "Zr", "Zr"], "cartesian_positions_angstrom": [[3.839, 5.464, -12.107], [1.147, 10.351, -11.89], [1.307, 4.839, -12.016], [3.68, 0.091, -11.782], [2.512, 2.24, -10.289], [0.138, 6.698, -10.286], [2.52, 8.714, -10.19], [0.042, 1.282, -9.984], [4.911, 4.029, -9.989], [2.538, 5.464, -9.765], [5.018, 9.311, -9.724], [2.521, 10.668, -8.248], [2.526, 7.268, -8.239], [1.255, 0.811, -8.188], [3.792, 0.808, -8.188], [2.512, 3.522, -8.188], [0.006, 7.187, -8.19], [1.223, 8.07, -8.14], [3.821, 8.066, -8.134], [5.039, 10.644, -8.112], [3.79, 4.353, -8.109], [1.249, 4.356, -8.111], [0.002, 3.573, -8.027], [0.006, 6.227, -6.966], [2.522, 6.271, -6.966], [3.778, 5.382, -6.959], [1.261, 1.754, -6.937], [3.774, 1.752, -6.946], [1.266, 5.377, -6.96], [2.516, 2.62, -6.944], [2.527, 9.797, -6.935], [-0.001, 2.6, -6.918], [3.79, 8.933, -6.893], [1.262, 8.936, -6.9], [5.043, 9.782, -6.862], [2.512, 3.555, -5.687], [1.258, 4.448, -5.684], [3.767, 4.454, -5.683], [5.033, 7.122, -5.674], [2.517, 7.133, -5.671], [5.03, 3.561, -5.667], [3.774, 0.887, -5.656], [1.265, 0.881, -5.658], [3.775, 8.013, -5.657], [2.522, 10.686, -5.664], [1.258, 8.013, -5.663], [5.036, 0.009, -5.642], [2.511, 6.229, -4.414], [5.035, 6.224, -4.412], [3.77, 5.341, -4.413], [1.258, 5.336, -4.419], [2.517, 2.677, -4.409], [3.775, 1.788, -4.405], [1.261, 1.785, -4.407], [5.037, 2.673, -4.407], [0.01, 9.796, -4.393], [2.525, 9.789, -4.406], [3.788, 8.904, -4.398], [1.265, 8.9, -4.401], [0.0, 7.121, -3.147], [3.777, 4.451, -3.147], [0.0, 0.0, -3.147], [3.777, 8.011, -3.147], [0.0, 3.561, -3.147], [3.777, 0.89, -3.147], [2.518, 7.121, -3.147], [1.259, 4.451, -3.147], [2.518, 0.0, -3.147], [1.259, 8.011, -3.147], [2.518, 3.561, -3.147], [1.259, 0.89, -3.147], [1.259, 8.902, -1.888], [0.0, 6.231, -1.888], [1.259, 1.78, -1.888], [0.0, 9.792, -1.888], [1.259, 5.341, -1.888], [0.0, 2.67, -1.888], [3.777, 8.902, -1.888], [2.518, 6.231, -1.888], [3.777, 1.78, -1.888], [2.518, 9.792, -1.888], [3.777, 5.341, -1.888], [2.518, 2.67, -1.888], [2.518, 0.0, -0.629], [1.259, 8.011, -0.629], [2.518, 3.561, -0.629], [1.259, 0.89, -0.629], [2.518, 7.121, -0.629], [1.259, 4.451, -0.629], [0.0, 0.0, -0.629], [3.777, 8.011, -0.629], [0.0, 3.561, -0.629], [3.777, 0.89, -0.629], [0.0, 7.121, -0.629], [3.777, 4.451, -0.629], [3.777, 1.78, 0.629], [2.518, 9.792, 0.629], [3.777, 5.341, 0.629], [2.518, 2.67, 0.629], [3.777, 8.902, 0.629], [2.518, 6.231, 0.629], [1.259, 1.78, 0.629], [0.0, 9.792, 0.629], [1.259, 5.341, 0.629], [0.0, 2.67, 0.629], [1.259, 8.902, 0.629], [0.0, 6.231, 0.629], [0.0, 3.561, 1.888], [3.777, 0.89, 1.888], [0.0, 7.121, 1.888], [3.777, 4.451, 1.888], [0.0, 0.0, 1.888], [3.777, 8.011, 1.888], [2.518, 3.561, 1.888], [1.259, 0.89, 1.888], [2.518, 7.121, 1.888], [1.259, 4.451, 1.888], [2.518, 0.0, 1.888], [1.259, 8.011, 1.888], [1.259, 5.341, 3.147], [0.0, 2.67, 3.147], [1.259, 8.902, 3.147], [0.0, 6.231, 3.147], [1.259, 1.78, 3.147], [0.0, 9.792, 3.147], [3.777, 5.341, 3.147], [2.518, 2.67, 3.147], [3.777, 8.902, 3.147], [2.518, 6.231, 3.147], [3.777, 1.78, 3.147], [2.518, 9.792, 3.147], [0.006, 3.577, 4.371], [2.518, 3.569, 4.392], [3.78, 4.447, 4.4], [1.267, 4.452, 4.398], [-0.003, 7.118, 4.405], [1.253, 8.0, 4.412], [3.779, 8.004, 4.409], [2.518, 7.115, 4.418], [5.032, -0.005, 4.424], [3.772, 0.891, 4.414], [1.247, 0.89, 4.415], [2.512, -0.001, 4.447], [2.52, 9.728, 5.595], [5.03, 2.7, 5.592], [3.772, 1.819, 5.633], [2.509, 2.685, 5.655], [0.002, 6.203, 5.646], [1.247, 1.811, 5.654], [3.783, 5.315, 5.663], [2.53, 6.196, 5.668], [1.249, 5.329, 5.667], [0.006, 9.814, 5.693], [3.775, 8.937, 5.71], [1.276, 8.935, 5.726], [0.037, 7.098, 6.885], [2.503, 3.555, 6.897], [3.808, 7.988, 6.924], [1.297, 7.965, 6.901], [5.003, 3.467, 6.913], [2.539, 7.119, 6.931], [3.766, 4.373, 6.942], [5.013, 0.047, 6.964], [1.257, 4.395, 6.958], [3.888, 1.15, 6.99], [1.132, 1.123, 7.024], [2.519, 0.855, 7.651], [4.892, 2.133, 7.79], [5.027, 6.169, 8.128], [3.783, 5.326, 8.141], [2.532, 6.188, 8.165], [4.932, 9.863, 8.167], [4.109, 8.723, 8.236], [1.27, 5.354, 8.221], [1.739, 3.009, 9.044], [2.57, 0.689, 9.055], [1.518, 8.725, 9.081], [4.271, 7.304, 9.782], [4.316, 1.934, 9.852], [3.88, 9.993, 9.998], [3.894, 4.632, 10.109], [1.558, 5.84, 10.645], [1.483, 0.585, 11.033], [0.423, 3.452, 11.719], [0.292, 8.794, 11.819], [2.799, 8.199, 11.804], [2.936, 2.855, 11.879], [4.049, 5.846, 12.756], [4.008, 0.488, 12.865], [1.812, 4.509, 13.641], [1.762, 9.834, 13.707], [1.289, 1.854, 13.68], [1.296, 7.14, 13.666], [4.048, 3.16, 14.622], [4.056, 8.477, 14.56], [2.753, 0.844, 15.579], [2.822, 6.089, 15.525], [0.241, 0.24, 15.523], [0.307, 5.463, 15.534], [1.506, 3.196, 16.613], [1.546, 8.476, 16.448], [4.246, 1.785, 17.496], [4.344, 7.111, 17.345], [3.804, 9.789, 17.303], [3.844, 4.501, 17.461], [1.562, 0.529, 18.374], [1.532, 5.841, 18.59]]}, "structure_relaxed_in_r2scan": {"lattice_angstrom": [[5.035, 0.0, 0.0], [0.0, 10.682, 0.0], [1.63, 3.354, 31.186]], "species": ["Ir", "Ir", "Ir", "Ir", "Zr", "Ir", "Zr", "Ir", "Ir", "Zr", "Ir", "C", "C", "C", "C", "C", "C", "C", "C", "C", "C", "C", "C", "C", "C", "C", "C", "C", "C", "C", "C", "C", "C", "C", "C", "C", "C", "C", "C", "C", "C", "C", "C", "C", "C", "C", "C", "C", "C", "C", "C", "C", "C", "C", "C", "C", "C", "C", "C", "C", "C", "C", "C", "C", "C", "C", "C", "C", "C", "C", "C", "C", "C", "C", "C", "C", "C", "C", "C", "C", "C", "C", "C", "C", "C", "C", "C", "C", "C", "C", "C", "C", "C", "C", "C", "C", "C", "C", "C", "C", "C", "C", "C", "C", "C", "C", "C", "C", "C", "C", "C", "C", "C", "C", "C", "C", "C", "C", "C", "C", "C", "C", "C", "C", "C", "C", "C", "C", "C", "C", "C", "C", "C", "C", "C", "C", "C", "C", "C", "C", "C", "C", "C", "C", "C", "C", "C", "C", "C", "C", "C", "C", "C", "C", "C", "C", "C", "C", "C", "C", "C", "C", "C", "C", "C", "C", "C", "C", "C", "C", "C", "C", "C", "C", "Zr", "C", "Zr", "Ir", "Ir", "Ir", "Ir", "Zr", "Zr", "Ir", "Ir", "Ir", "Ir", "Zr", "Zr", "Ir", "Ir", "Ir", "Ir", "Zr", "Zr", "Ir", "Ir", "Ir", "Ir", "Zr", "Zr", "Ir", "Ir", "Ir", "Ir", "Zr", "Zr"], "cartesian_positions_angstrom": [[3.869, 5.302, -12.152], [1.112, 10.327, -11.977], [1.329, 4.828, -12.042], [3.645, 0.017, -11.786], [2.516, 2.056, -10.103], [0.132, 6.644, -10.283], [2.521, 8.811, -10.098], [0.029, 1.24, -10.036], [4.969, 4.011, -9.98], [2.558, 5.432, -9.763], [5.047, 9.304, -9.739], [2.519, 10.667, -8.231], [2.524, 7.279, -8.259], [1.252, 0.829, -8.175], [3.785, 0.832, -8.173], [2.511, 3.526, -8.159], [0.001, 7.198, -8.198], [1.212, 8.088, -8.144], [3.824, 8.089, -8.137], [5.034, 10.649, -8.107], [3.79, 4.342, -8.101], [1.243, 4.356, -8.096], [0.001, 3.562, -8.02], [0.0, 6.244, -6.977], [2.517, 6.278, -6.978], [3.778, 5.386, -6.974], [1.26, 1.749, -6.929], [3.771, 1.754, -6.931], [1.257, 5.384, -6.969], [2.512, 2.629, -6.914], [2.517, 9.806, -6.918], [0.0, 2.597, -6.913], [3.781, 8.94, -6.892], [1.256, 8.939, -6.897], [5.037, 9.797, -6.859], [2.516, 3.562, -5.672], [1.26, 4.457, -5.681], [3.77, 4.463, -5.683], [5.034, 7.131, -5.68], [2.517, 7.14, -5.678], [5.03, 3.565, -5.67], [3.775, 0.888, -5.652], [1.261, 0.883, -5.654], [3.775, 8.021, -5.662], [2.521, 10.69, -5.653], [1.258, 8.02, -5.663], [5.034, 0.007, -5.629], [2.516, 6.231, -4.42], [5.036, 6.233, -4.419], [3.776, 5.346, -4.413], [1.258, 5.342, -4.415], [2.515, 2.673, -4.405], [3.776, 1.787, -4.403], [1.258, 1.783, -4.405], [5.036, 2.676, -4.407], [0.001, 9.789, -4.39], [2.518, 9.788, -4.402], [3.777, 8.901, -4.396], [1.261, 8.9, -4.396], [0.0, 7.121, -3.147], [3.777, 4.451, -3.147], [0.0, 0.0, -3.147], [3.777, 8.011, -3.147], [0.0, 3.561, -3.147], [3.777, 0.89, -3.147], [2.518, 7.121, -3.147], [1.259, 4.451, -3.147], [2.518, 0.0, -3.147], [1.259, 8.011, -3.147], [2.518, 3.561, -3.147], [1.259, 0.89, -3.147], [1.259, 8.902, -1.888], [0.0, 6.231, -1.888], [1.259, 1.78, -1.888], [0.0, 9.792, -1.888], [1.259, 5.341, -1.888], [0.0, 2.67, -1.888], [3.777, 8.902, -1.888], [2.518, 6.231, -1.888], [3.777, 1.78, -1.888], [2.518, 9.792, -1.888], [3.777, 5.341, -1.888], [2.518, 2.67, -1.888], [2.518, 0.0, -0.629], [1.259, 8.011, -0.629], [2.518, 3.561, -0.629], [1.259, 0.89, -0.629], [2.518, 7.121, -0.629], [1.259, 4.451, -0.629], [0.0, 0.0, -0.629], [3.777, 8.011, -0.629], [0.0, 3.561, -0.629], [3.777, 0.89, -0.629], [0.0, 7.121, -0.629], [3.777, 4.451, -0.629], [3.777, 1.78, 0.629], [2.518, 9.792, 0.629], [3.777, 5.341, 0.629], [2.518, 2.67, 0.629], [3.777, 8.902, 0.629], [2.518, 6.231, 0.629], [1.259, 1.78, 0.629], [0.0, 9.792, 0.629], [1.259, 5.341, 0.629], [0.0, 2.67, 0.629], [1.259, 8.902, 0.629], [0.0, 6.231, 0.629], [0.0, 3.561, 1.888], [3.777, 0.89, 1.888], [0.0, 7.121, 1.888], [3.777, 4.451, 1.888], [0.0, 0.0, 1.888], [3.777, 8.011, 1.888], [2.518, 3.561, 1.888], [1.259, 0.89, 1.888], [2.518, 7.121, 1.888], [1.259, 4.451, 1.888], [2.518, 0.0, 1.888], [1.259, 8.011, 1.888], [1.259, 5.341, 3.147], [0.0, 2.67, 3.147], [1.259, 8.902, 3.147], [0.0, 6.231, 3.147], [1.259, 1.78, 3.147], [0.0, 9.792, 3.147], [3.777, 5.341, 3.147], [2.518, 2.67, 3.147], [3.777, 8.902, 3.147], [2.518, 6.231, 3.147], [3.777, 1.78, 3.147], [2.518, 9.792, 3.147], [0.003, 3.568, 4.388], [2.518, 3.56, 4.398], [3.775, 4.447, 4.399], [1.26, 4.446, 4.397], [0.003, 7.118, 4.412], [1.26, 8.007, 4.402], [3.78, 8.003, 4.406], [2.516, 7.116, 4.421], [5.034, 0.001, 4.42], [3.774, 0.889, 4.415], [1.256, 0.886, 4.409], [2.516, 0.001, 4.43], [2.516, 9.723, 5.582], [5.029, 2.686, 5.61], [3.776, 1.807, 5.641], [2.508, 2.682, 5.658], [0.001, 6.206, 5.656], [1.266, 1.793, 5.656], [3.778, 5.316, 5.669], [2.525, 6.201, 5.68], [1.247, 5.32, 5.668], [0.003, 9.818, 5.695], [3.776, 8.928, 5.706], [1.268, 8.922, 5.714], [0.035, 7.109, 6.898], [2.489, 3.551, 6.902], [3.797, 7.994, 6.927], [1.286, 7.992, 6.916], [4.97, 3.471, 6.919], [2.525, 7.127, 6.936], [3.742, 4.392, 6.955], [5.042, 0.054, 6.975], [1.236, 4.397, 6.961], [3.904, 1.15, 7.007], [1.234, 1.008, 6.951], [2.531, 0.753, 7.614], [4.735, 2.212, 7.861], [5.02, 6.196, 8.139], [3.77, 5.353, 8.146], [2.51, 6.202, 8.158], [4.948, 9.845, 8.156], [4.104, 8.739, 8.232], [1.253, 5.354, 8.201], [1.709, 2.883, 8.935], [2.522, 0.546, 9.04], [1.62, 8.79, 9.091], [4.34, 7.337, 9.831], [4.266, 1.952, 9.827], [4.022, 10.068, 10.046], [3.911, 4.632, 10.106], [1.609, 5.834, 10.555], [1.537, 0.551, 11.058], [0.352, 3.335, 11.761], [0.333, 8.773, 11.888], [2.85, 8.234, 11.82], [2.894, 2.869, 11.868], [4.11, 5.89, 12.703], [4.068, 0.529, 12.893], [1.738, 4.611, 13.5], [1.814, 9.893, 13.704], [1.352, 1.935, 13.776], [1.436, 7.214, 13.737], [4.098, 3.233, 14.605], [4.158, 8.52, 14.585], [2.879, 0.815, 15.544], [2.947, 5.954, 15.447], [0.366, 0.24, 15.587], [0.443, 5.501, 15.593], [1.562, 3.198, 16.568], [1.646, 8.488, 16.446], [4.284, 1.919, 17.386], [4.31, 7.242, 17.192], [3.905, 9.93, 17.421], [3.989, 4.643, 17.572], [1.584, 0.541, 18.451], [1.615, 5.844, 18.694]]}}], "notes_on_the_results": {"notes": ["the search could add or remove atoms at the chemical potentials given, as if from a reservoir, and the interface energy includes what that gained; had the two crystals been their only source, with pure elements left over, the same cells would give 4.61 J/m², or less if those elements reacted in turn"]}, "run_times": ["structure search with the learned potential PET-MAD, 3 runs (124 to 207 atoms): 727 to 870 s each on 16 vCPUs (AMD EPYC, Intel Xeon).", "r²SCAN relaxation in our DFT code, 3 runs (124 to 207 atoms): 584 to 2,520 s each on 16 vCPUs (AMD EPYC, Intel Xeon).", "r²SCAN single point in our DFT code (124 atoms): 316 s on 16 vCPUs (AMD EPYC).", "r²SCAN single point in our DFT code, 2 runs (206 to 207 atoms): 120 to 260 s each on 16 vCPUs (AMD EPYC)."]}